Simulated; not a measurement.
{"formula": "LuAuGe", "space_group": "P6_3mc", "property": "optical response and colour of a metal", "method": {"name": "r²SCAN", "program": "dft", "known_error": "In our tests on 21 metals, its reflectance near 633 nm missed the measured one by 4 percentage points in the median, but by 19 to 28 in copper, TiN and AuAl₂, and in an earlier test by 38 in VN."}, "notes": ["The spectrum is that of independent particles, without local fields or spin–orbit coupling. The free electrons' damping isn't calculated, but taken as 0.1 eV. The transitions between bands are smeared by 0.1 eV, and their lifetimes, which would smooth peaks and dips, are left out.", "A reflectance is a flat surface's at normal incidence, and the colour is that of its mirror reflection in daylight. They and ε are means over polarisations. The film is free-standing and has that mean ε, and the sunlight is AM1.5G. The sphere is far smaller than the wavelength, and a value for a range is a mean over photon energy.", "r²SCAN puts the filled d bands of Au too high, so any transitions from them begin too low, in a true metal by some tenths of an eV."], "caution": "Some of these results are doubtful; see the notes after them.", "values": {"unscreened_plasma_energy_of_free_electrons_eV": null, "polarisation_of_plasmon_and_onset": "none, as they are those of the mean ε", "lowest_plasmon_eV": null, "interband_onset_eV": null, "reflectance_percent": {"450 nm": 61, "550 nm": 55, "633 nm": 52, "650 nm": 51}, "permittivity_at_633_nm": {"ε1": 22, "ε2": 23}, "interband_ε2": {"0.5 eV": 12, "0.75 eV": 16, "1 eV": 13, "1.25 eV": 13, "1.5 eV": 15, "2 eV": 24, "3 eV": 17, "5 eV": 9.4}, "colour_CIELAB": {"L*": 79, "a*": -1, "b*": -5, "C*": 5}, "sunlight_absorbed_by_an_opaque_piece_percent": 49, "daylight_through_a_10_nm_film_percent": 14, "width_of_hyperbolic_range_eV": 0.0, "absorption_of_a_small_sphere_in_water_um2_per_um3": {"400 to 700 nm": 8.3, "700 to 1350 nm": 2.4}, "mean_interband_ε2_from_800_to_2500_nm": 14}, "structure": {"cell": {"a": 4.394, "c": 7.151}, "sites": [["Lu", "2a", 0, 0, 0], ["Au", "2b", "1/3", "2/3", 0.2015], ["Ge", "2b", "1/3", "2/3", 0.7957]], "relaxed_in": "r²SCAN", "starting_structure": "a measured one from the Crystallography Open Database"}, "ground_state": {"method": "r²SCAN", "program": "dft", "energy_above_hull_meV_per_atom": 0, "magnetic_order": "none"}, "notes_on_the_results": {"notes": ["In this method it is a semimetal, whose few free carriers depend on how the Fermi level is smeared. Their plasma energy comes out about 1.4 eV (1.5 across c and 1.0 along c), which is too rough to count as a value, and the plasmon gets none either.", "Up to 8 eV, the mean ε₂ of the transitions between bands has local peaks of 16 at 0.7 eV and 34 at 2.4 eV. It is already over 1 at 0.3 eV, the lowest energy that is looked at, so no onset is given.", "The absorption of a small sphere of it in water has no strong, clear peak between 0.5 and 5 eV, but rises to 55 μm² per μm³ by 5 eV. The sphere's plasmon needs ε₁ near −3.5 and a small ε₂.", "From 5.83 eV to 7.26 eV, ε₁ is negative for one polarisation and positive for another, and that is the widest of several such stretches. But to count as hyperbolic it has to be larger in size than ε₂ in both, and no such range is 0.05 eV wide. Within that stretch it comes nearest at 6.76 eV, where ε is −2.3 + 5.7i across c and 1.3 + 5.1i along c."]}, "run_times": {"this_property": ["r²SCAN single point with independent-particle optics (6 atoms, 600 k-points, 45 empty bands): 31 min on 4 vCPUs (AMD EPYC)."]}}